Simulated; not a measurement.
{"formula": "C10H7ClN2O2", "space_group": "P2_1", "property": "Bader charges", "method": {"name": "r²SCAN+rVV10, with Bader's analysis of the density", "program": "our DFT code", "known_error": "In our tests on over 100 crystals, our DFT code's and VASP's mean charges of an element differed by 0.01 e in the median, and by about 0.3 e at most, in perchlorates, where our DFT code's match a calculation with all the electrons."}, "notes": ["Sites are numbered by element in the order of the structure's list, and are given only where an element's atoms differ by 0.05 e or more.", "A Bader charge is not an oxidation state: in a salt it's usually smaller, and in an alloy it also counts how the atoms share the space.", "Our own script averages the atoms' charges, and gives any maximum of the density on a bond between two like atoms of a non-metal or metalloid to those atoms."], "caution": "The crystal's structure or ground state is in some doubt; see the notes after the results.", "values": {"mean_charges_e": {"C": 0.41, "H": 0.15, "O": -1.18, "N": -1.28, "Cl": -0.23}, "charges_of_unlike_sites_e": {"C1": 0.34, "C2": 0.53, "C3": -0.03, "C4": 0.6, "C5": 1.03, "C6": -0.04, "C7": 1.01, "C8": 0.07, "C9": 0.6, "C10": -0.02, "H1": 0.12, "H2": 0.51, "H3": 0.06, "H4": 0.16, "H5": 0.05, "H6": 0.07, "H7": 0.11}, "mean_basin_volumes_Å3": {"C": 9.1, "H": 5.4, "O": 16.7, "N": 14.9, "Cl": 28.4}}, "structure": {"cell": {"a": 5.432, "b": 5.298, "c": 15.527, "beta": 97.99}, "sites": [["C", "2a", -0.005, -0.0171, 0.417], ["C", "2a", 0.1407, 0.3505, 0.9274], ["C", "2a", 0.1752, 0.2057, 0.8552], ["C", "2a", 0.275, 0.9422, 0.301], ["C", "2a", 0.323, 0.0897, 0.2214], ["C", "2a", 0.352, 0.2826, 0.8043], ["C", "2a", 0.3905, 0.1418, 0.7241], ["C", "2a", 0.4228, 0.7342, 0.3252], ["C", "2a", 0.4392, 0.633, 0.9023], ["C", "2a", 0.4876, 0.5, 0.829], ["H", "2a", 0.0017, 0.2942, 0.9679], ["H", "2a", 0.0178, 0.2022, 0.3056], ["H", "2a", 0.0715, 0.2891, 0.5833], ["H", "2a", 0.0647, 0.0389, 0.8384], ["H", "2a", 0.1366, 0.0094, 0.4734], ["H", "2a", 0.159, 0.6117, 0.5788], ["H", "2a", 0.4576, 0.3042, 0.079], ["O", "2a", 0.2019, 0.2801, 0.2021], ["O", "2a", 0.2613, 0.9548, 0.7015], ["N", "2a", 0.0908, 0.0441, 0.3369], ["N", "2a", 0.2687, 0.5615, 0.9511], ["Cl", "2a", 0.3977, 0.5626, 0.4189]], "relaxed_in": "r²SCAN+rVV10", "starting_structure": "a measured one from the Crystallography Open Database"}, "ground_state": {"method": "r²SCAN+rVV10", "program": "our DFT code", "energy_above_hull_meV_per_atom": 319, "magnetic_order": "none"}, "notes_on_the_results": {"notes": ["The remaining notes are on the crystal's structure and ground state.", "The crystal's relaxation moved far from the starting structure.", "Its volume ends 7% smaller than in the measured structure from which it began. The calculation leaves out thermal and zero-point expansion.", "In our tests on crystals of molecules, so narrow a gap in r²SCAN+rVV10 was typically 25 to 40% narrower than HSE06's, which may itself be too narrow."]}, "run_times": {"this_property": ["Our DFT code, r²SCAN+rVV10 single point with Bader charges (44 atoms, 100 k-points): 35 s on 16 vCPUs (AMD EPYC)."]}}